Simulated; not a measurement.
{"formula": "K2VCl4F2", "space_group": "C2/m", "property": "altermagnetism and spin splitting", "method": {"name": "r²SCAN+U+rVV10 (U = 1 eV on V)", "program": "dft", "known_error": "Its classing of a given order agreed with a second analysis for all 137 antiferromagnets in our tests, so it is as sure as the calculated order and structure."}, "notes": ["In the calculated order, spins are opposed in half of the V–V pairs at 6.43 Å and in half at 6.45 Å. The real crystal's pattern can be another.", "The remaining notes are on the crystal's structure and ground state.", "In our tests on five chlorides and bromides, the gap in r²SCAN with a U was up to 1.5 eV too narrow. We have tested no fluoride, whose gap may be several eV too narrow.", "r²SCAN+U+rVV10 can choose the wrong magnetic order, or give one to a crystal that really has none.", "A U can give moments to a compound with one d electron that really has none, as it does the metal SrVO₃, and VO₂, whose ions really pair."], "values": {"is_altermagnet": false, "largest_spin_moment_within_a_sphere_μB": 0.74}, "structure": {"cell": {"a": 10.839, "b": 6.927, "c": 6.856, "beta": 129.04}, "sites": [["K", "4i", 0.2509, 0, 0.7885], ["V", "2a", 0, 0, 0], ["Cl", "8j", 0.0263, 0.2401, 0.2664], ["F", "4i", 0.2084, 0, 0.1664]], "relaxed_in": "r²SCAN+U+rVV10 (U = 1 eV on V)", "starting_structure": "a calculated one, made by putting other elements into a structure from the Materials Project or the Crystallography Open Database and relaxing it with the learned potential PET-OMat"}, "ground_state": {"method": "r²SCAN+U+rVV10", "program": "dft", "energy_above_hull_meV_per_atom": 0, "magnetic_order": "antiferromagnetic"}, "notes_on_the_results": {"notes": ["It isn't an altermagnet, since a translation takes one spin's atoms to the other's, which makes the two spins' bands the same at every k-point. None of the orders that were searched is one."]}}